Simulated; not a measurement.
{"formula": "MgCo4In6", "space_group": "I-42m", "property": "magnetic ground state among collinear orders", "method": {"name": "r²SCAN", "program": "dft", "known_error": "On metals of V to Ni other than oxides and halides in our tests, it told rightly whether a magnet has a net moment or is an antiferromagnet in 82 of 96, made strong magnets' net moments 14% too large on average, and gave moments to 13 of 22 that have no magnetic order. Its competing phases and elements may have used any of our builds. Put on one zero, their energies agreed within 0.13 meV per atom in nine of ten, but about one magnetic run in fifty ended in another state."}, "notes": ["The moments are spins alone, and a site's is that within a sphere whose radius is about 0.4 of its atom's shortest bond.", "r²SCAN puts the magnetic metals Cr, Fe and Co too low in energy beside many of their compounds, so one that has been made can seem unstable, most of all where that element is among its competing phases.", "Plain r²SCAN's moments in the antiferromagnetic metals that we tested were about right where the measured ones are large, but 1 to 2 μB too high where those are about 2 μB or less. Plain r²SCAN also gives moments, small or large, to many metals that have no magnetic order."], "caution": "Some of these results are doubtful; see the notes after them.", "values": {"magnetic_order": "antiferromagnetic", "kind_of_order_is_decided_in_this_method": true, "net_moment_μB_per_formula_unit": 0.0, "site_moments_μB": {"Co": [1.63, -1.63, 1.59, -1.59]}, "list_of_orders": [{"order": "the ground state's order (spins opposed in none of the Co–Co pairs at 2.33 Å, all at 4.75 Å, all at 5.06 Å and half at 5.10 Å)", "energy_meV_per_magnetic_atom": -4.0}, {"order": "parallel spins", "energy_meV_per_magnetic_atom": 0}, {"order": "spins opposed in none of the Co–Co pairs at 2.33 Å, half at 4.75 Å, half at 5.06 Å and half at 5.10 Å", "energy_meV_per_magnetic_atom": 14.0}, {"order": "spins opposed in none of the Co–Co pairs at 2.33 Å, none at 4.75 Å, none at 5.06 Å and all at 5.10 Å", "energy_meV_per_magnetic_atom": 29}, {"order": "spins opposed in all of the Co–Co pairs at 2.33 Å, all at 4.75 Å, none at 5.06 Å and all at 5.10 Å (1.2 μB on Co)", "energy_meV_per_magnetic_atom": 260}]}, "structure": {"cell": {"a": 6.669, "c": 9.625}, "sites": [["Mg", "2a", 0, 0, 0], ["Co", "8i", 0.1539, 0.1539, 0.4396], ["In", "4c", 0, 0.5, 0], ["In", "8i", 0.1762, 0.1762, 0.7255]], "relaxed_in": "r²SCAN", "starting_structure": "a calculated one from the Alexandria database"}, "ground_state": {"method": "r²SCAN", "program": "dft", "energy_above_hull_meV_per_atom": 65}, "notes_on_the_results": {"notes": ["By their coarse meshes of k-points, the list's energies can be several meV off.", "Spins are parallel out to 2.90 Å, and opposed in all of the Co–Co pairs at 4.76 Å and in all at 5.05 Å. The spins form (110) layers 1.4 to 1.8 Å apart, three up and three down.", "This is the lowest state found from 13 collinear starts. The list's distances and energies, per Co, are from rougher runs with fewer k-points, on the structure relaxed from parallel spins. With the two compared states relaxed and with the full k-points, this state lies 13.2 meV per Co below parallel spins. The list leaves out further states, from +101 up.", "In its magnetic order, a distortion strains the crystal by up to 0.6% and shifts atoms by up to 0.03 Å, which is averaged out in the structure that is given."]}}